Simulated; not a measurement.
{"formula": "MnAl2Se3S", "space_group": "P1", "property": "lattice thermal conductivity", "of": {"temperature_K": 600}, "method": {"name": "the phonons' Boltzmann equation with three-phonon, four-phonon and isotope scattering but none by spins, and wave-like tunnelling between branches, on forces from r²SCAN", "program": "The DFT code, phono3py 4.13 and FourPhonon 1.3, with our own scripts for the force constants", "known_error": "In our test of r²SCAN near 300 K on 44 crystals that are bonded in three dimensions, it lay typically 13% above single crystals' measured values and 50% above polycrystals', and one in ten was off by a factor of 2. None of those was a metal or a magnet, or held hydrogen."}, "notes": ["Se and S are ordered here on sites with like surroundings, over which a real sample may mix them at random. The conductivity is the ordered model's. Scattering by disorder is left out, so the disordered alloy's may be several times lower, above all where it mixes unlike masses.", "The conductivity is a mean over directions, for the perfect lattice as it is at 0 K, whether or not that survives to this temperature.", "The force constants were fitted to the forces in 142 randomly displaced supercells, with Born charges found by perturbation theory with PBEsol+U, on the crystal as relaxed in that, with a U of 3.9 eV on Mn.", "The forces are those of the antiferromagnetic state that was calculated, at 0 K. Heat that the spins carry is left out, and so is their scattering of phonons. That scattering would lower the lattice's part, above all where the spins are disordered. In our test at 300 K, MnF₂, MnO and MnTe, and NiO and Fe₂O₃ with a U, came out at 0.7 to 1.4 times their measured conductivities, but Cr₂O₃ at 3.4 times.", "The strongest bonds set the cubic forces' share, which says little of a loosely held atom.", "The carriers' medians are weighted by the heat that each mode carries, and that of the free path needn't be the product of the other two. These medians follow whichever modes still carry the heat, so more scattering can raise them.", "Branches are counted from the lowest at each wavevector.", "The phonons' mesh has 1,573 wavevectors, and a listed mode's share of the heat is that of all its equivalent wavevectors together. The modes nearest Γ also stand for the longer waves that the mesh misses, so their shares, and those of the lowest frequencies, depend on the mesh. The four-phonon rates are sampled at random, so the lifetime and share of a mode that is scattered mostly that way can be far off.", "Tunnelling between branches is in the conductivity, and is left out of the shares of the heat and of the medians.", "An element's sites are numbered in the order in which the structure lists them.", "The heat capacity and the diffusivity too are the vibrations' alone.", "Wavevectors q are in the reciprocal axes of the conventional cell.", "The remaining notes are on the crystal's structure and ground state.", "r²SCAN can choose the wrong magnetic order, or give one to a crystal that really has none."], "caution": "The crystal's structure or ground state is in some doubt; see the notes after the results.", "values": {"conductivity_W_per_m_K": 3.5, "conductivity_by_axis_W_per_m_K": {"a": 3.0, "b": 3.2, "c": 3.9}, "principal_conductivities_W_per_m_K": [2.9, 3.2, 4.3], "isotopically_pure_conductivity_W_per_m_K": 3.5, "conductivity_in_100_nm_grains_W_per_m_K": 2.2, "conductivity_by_axis_within_one_100_nm_grain_W_per_m_K": {"a": 1.9, "b": 2.0, "c": 2.4}, "frequency_below_which_heat_is_carried_in_100_nm_grains_cm-1": {"50%": 48, "90%": 107}, "percent_of_heat_by_the_lowest_three_branches_in_100_nm_grains": 83, "lattice_thermal_diffusivity_mm2_per_s": 2.1, "isochoric_heat_capacity_MJ_per_m3_K": 1.66, "heat_carriers": {"median_free_path_nm": 52, "median_speed_km_per_s": 2.5, "median_lifetime_ps": 19, "percent_of_heat_capacity_that_carries_half_the_heat": 0.82}, "frequency_below_which_heat_is_carried_cm-1": {"50%": 39, "90%": 82}, "percent_of_heat_by_frequency_cm-1": {"0 to 20": 16, "20 to 40": 35, "40 to 60": 30, "60 to 80": 8, "80 to 100": 3, "100 to 120": 3, "over 120": 5}, "percent_of_heat_by_branch": {"1": 35, "2": 32, "3": 22, "4": 2, "5": 1, "6": 2, "7 to 21": 7}, "modes_that_carry_the_most_heat": [{"branch": 1, "at": "q = (1/13, 0, 0)", "equivalent_wavevectors": 2, "frequency_cm-1": 11, "speed_km_per_s": 3.0, "lifetime_ps": 120, "percent_of_heat": 1.7}, {"branch": 1, "at": "q = (0, 1/11, −1/11)", "equivalent_wavevectors": 2, "frequency_cm-1": 13, "speed_km_per_s": 2.9, "lifetime_ps": 110, "percent_of_heat": 1.6}, {"branch": 1, "at": "q = (0, 1/11, 0)", "equivalent_wavevectors": 2, "frequency_cm-1": 13, "speed_km_per_s": 2.7, "lifetime_ps": 120, "percent_of_heat": 1.5}, {"branch": 3, "at": "q = (0, 0, 1/11)", "equivalent_wavevectors": 2, "frequency_cm-1": 23, "speed_km_per_s": 4.1, "lifetime_ps": 55, "percent_of_heat": 1.4}, {"branch": 3, "at": "q = (1/13, 0, 0)", "equivalent_wavevectors": 2, "frequency_cm-1": 22, "speed_km_per_s": 4.2, "lifetime_ps": 52, "percent_of_heat": 1.4}, {"branch": 2, "at": "q = (0, 1/11, 0)", "equivalent_wavevectors": 2, "frequency_cm-1": 17, "speed_km_per_s": 2.8, "lifetime_ps": 93, "percent_of_heat": 1.3}, {"branch": 2, "at": "q = (0, 1/11, −1/11)", "equivalent_wavevectors": 2, "frequency_cm-1": 17, "speed_km_per_s": 3.1, "lifetime_ps": 77, "percent_of_heat": 1.3}, {"branch": 3, "at": "q = (0, 1/11, −1/11)", "equivalent_wavevectors": 2, "frequency_cm-1": 26, "speed_km_per_s": 4.2, "lifetime_ps": 39, "percent_of_heat": 1.2}], "heat_capacity_weighted_anharmonic_linewidth_percent_of_frequency": 2.4, "cubic_forces_at_classical_thermal_displacements_percent_of_harmonic": 26, "four_phonon_percent_of_heat_carrying_phonons_scattering": 16, "tunnelling_percent_of_conductivity": 3}, "structure": {"cell": {"a": 5.628, "b": 5.679, "c": 6.631, "alpha": 115.28, "beta": 114.29, "gamma": 90.54}, "sites": [["Mn", "1a", 0, 0, 0], ["Al", "1a", 0.2418, 0.7312, 0.4868], ["Al", "1a", 0.4846, 0.4861, 0.9951], ["Se", "1a", 0.1123, 0.5899, 0.7261], ["Se", "1a", 0.6003, 0.1188, 0.7272], ["Se", "1a", 0.8598, 0.8613, 0.2601], ["S", "1a", 0.3692, 0.389, 0.2463]], "relaxed_in": "r²SCAN", "starting_structure": "a calculated one from the Open Quantum Materials Database"}, "ground_state": {"method": "r²SCAN", "program": "dft", "energy_above_hull_meV_per_atom": 3, "magnetic_order": "antiferromagnetic"}, "notes_on_the_results": {"notes": ["The direction of the lowest principal value lies 19° from a.", "The conductivity would be 19% higher without four-phonon scattering, and unchanged in the relaxation-time approximation.", "Our own correction for the longest sound waves, which phono3py's mesh samples poorly, gives 12% of the conductivity.", "The grains' walls are taken to scatter every phonon. The conductivity in grains includes 0.10 W/(m K) of tunnelling, which was calculated again with the walls' scattering added to the modes' widths. The values by axis within one grain include tunnelling.", "By the fitted force constants, the lowest optical mode at Γ is 81 cm⁻¹, with 70% of its kinetic energy on Se (31% on Se2 and 25% on Se1) and 21% on Mn; and the lowest mode of the waves that double the cell, at q = (1/2, 0, 1/2), is 47 cm⁻¹, with 67% of its kinetic energy on Se (26% on Se3 and 24% on Se2), 18% on Mn and 13% on Al. A mode can be low because its atoms are heavy, so these shares needn't show which atom is held most loosely.", "A separate calculation of its harmonic spectrum, by frozen waves, found no imaginary mode at its own wavevectors.", "The remaining notes are on the crystal's structure and ground state.", "Without a U, the gap in r²SCAN of a compound with moments on an open d shell can be several times too narrow."]}, "run_times": {"this_property": ["Drawing of randomly displaced supercells: 2 s on 4 vCPUs (AMD EPYC).", "r²SCAN single point, 146 runs (spin-polarised): from 13 s (42 atoms, 6 k-points) to 69 s (70 atoms, 12 k-points) on 16 vCPUs (AMD EPYC), summing to 72 min.", "PBEsol+U single point (14 atoms, 32 k-points, spin-polarised): 13 s on 4 vCPUs (AMD EPYC).", "PBEsol+U single point (14 atoms, 140 k-points, spin-polarised): 19 s on 16 vCPUs (AMD EPYC).", "PBEsol+U relaxation (14 atoms, 32 k-points, spin-polarised, 6 steps): 15 s on 16 vCPUs (AMD EPYC).", "PBEsol+U single point with band energies, 3 runs (14 atoms, 140 k-points, spin-polarised): from 19 s (bands at 15 k-points) to 39 s (bands at 130 k-points) on 16 vCPUs (AMD EPYC), summing to 85 s.", "PBEsol+U DFPT permittivity and Born charges with their ground state (14 atoms, 60 k-points, further k-points of its own for the field's response, spin-polarised): 87 s on 16 vCPUs (AMD EPYC).", "phono3py and FourPhonon, phonon Boltzmann transport with three-phonon scattering and randomly sampled four-phonon processes, after a fit of force constants to given forces (7 atoms, 1,573 three-phonon q-points): 9.7 min on 16 vCPUs (AMD EPYC).", "Together these used 23 vCPU-hours."]}}